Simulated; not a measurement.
{"formula": "NaClO3", "space_group": "P2_13", "property": "the elastic constants, and the bulk, shear and Young's moduli", "method": {"name": "small strains, starting from the crystal as relaxed in PBE", "program": "our DFT code", "run_in": "PBE", "as_run": ["Our DFT code strained the relaxed crystal, in PBE."], "in_general": "The cell is strained slightly along each independent direction, its atoms are relaxed, and the elastic constants are read from the stresses, in the ground state's own method and magnetic order. The moduli are Hill's means for a dense polycrystal at 0 K. They say how a perfect crystal gives at first, and nothing of when it yields or breaks. Our DFT code, VASP or ABINIT gives the forces and stresses, and our own scripts fit the constants to them. Outside our DFT code they also relax the atoms, and they correct VASP's stress for its cutoff."}, "notes": ["Our DFT code strained the relaxed crystal, in PBE."], "values": {"bulk_modulus_in_GPa": 23, "shear_modulus_in_GPa": 12, "Young's_modulus_in_GPa": 32}, "structure": {"cell": {"a": 6.711}, "sites": [["Na", "4a", 0.0671, 0.0671, 0.0671], ["Cl", "4a", 0.4189, 0.4189, 0.4189], ["O", "12b", 0.0015, 0.1947, 0.4047]], "relaxed_in": "PBE", "starting_structure": "a measured one from the Crystallography Open Database"}, "notes_on_the_results": {"notes": ["Elastic constants in GPa (atoms relaxed under strains of about 1%): C₁₁ = 42.8, C₁₂ = 13.0, C₄₄ = 11.1.", "A polycrystal, by Hill's mean: bulk modulus 22.9 GPa, shear modulus 12.5 GPa, Young's modulus 31.6 GPa, Poisson's ratio 0.27."]}, "run_times": {"this_calculation": ["Our DFT code, PBE relaxation in a fixed cell for the elastic constants, 2 runs (20 atoms, 54 k-points, 7 steps): 23 to 57 s each on 16 vCPUs (Intel Xeon).", "Our DFT code, PBE relaxation in a fixed cell for the elastic constants (20 atoms, 54 k-points, 1 step): 6 s on 4 vCPUs (Intel Xeon).", "Together these used 22 vCPU-minutes."]}}